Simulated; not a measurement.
{"material": "Sc(0001) on ZrC(001) (rock salt structure)", "family": "metal films on conducting carbides and nitrides", "design": {"metal": "Sc(0001)", "substrate": "ZrC(001)"}, "interface": "Sc(0001) on ZrC(001) (rock salt structure)", "metal_structure": "hcp", "model": "A clean film on a clean face, at 0 K. It is strained to a common cell with at least six of its atoms to a layer, and never to a smaller one or a multiple of that, even where the two lattices match, so it usually meets the face at many different sites. The work of adhesion is the work to part them, or twice the metal's surface energy if that is less. The contact angle follows from it by the Young–Dupré equation.", "method": "r²SCAN+rVV10 with PAW at 450 eV, in the DFT code. The learned potential PET-MAD searched for the face's reconstruction and the film's placing, and DFT relaxed the lowest that it found, with the ceramic's lower half held and the film's outer layers rigid. There is no dipole correction. The metal's surface energy is for the film's own strain, by r²SCAN+rVV10, with its own PAW datasets and a smooth cutoff centred on 330 eV. The crystal was strained in the plane as the film is, and its planes' spacing was relaxed. A slab of eight such planes, with one cell in the plane and so no room to reconstruct, was relaxed along its normal, and counted from that crystal. Left free, its planes had moved sideways by under 0.5 Å. With no strain that method gives 1.50 J/m², against 1.50 at 450 eV in the DFT code. Each material's crystal, the ceramic's surface energy and an insulator's band edges were calculated once beforehand, and aren't among this design's timed runs. The crystals and edges are from the DFT code, and a surface energy whose method isn't given above is from the DFT code.", "check_against_measurements": {"summary": "The work of adhesion was compared with published wetting, mostly read at second hand (Samsonov 1980, Xiao 1996, Nicholas 1998, Frage 2002, and others). Nearly all is of liquid drops, whose works were divided by 0.78, the median ratio of the liquids' measured tensions to the calculated surface energies. Only six pairs on these crystals were scored, too few for a verdict. Changes between Ag, Cu, Co and Ni on TiN were 0.89 J/m² off, against 1.68 for predicting none. The one change of substrate was 2.7 J/m² off, against a single doubtful angle for Co on ZrN, so the least change is supported only for a change of metal. On TiN and TiC, Ag, Cu, Co and Sn came out 0.5 to 1.2 J/m² too high. Pairs that reacted in the laboratory or were disputed were left out, though some are allowed here, such as Co on TiC. The angle was not scored, and the height is unchecked. Those six are all on the rock salt structure. Two that were found later, Cu on Mo₂C and Ag on Ti₂SnC, were missed by 0.1 and 0.2 J/m². The second was calculated to wet fully, so its value is just twice silver's surface energy. The other structures are unchecked, as are films of Sb, Bi and compounds.", "properties": {"work of adhesion": {"bar": "missed, with an error in a change of 1.30 J/m² where at most 0.45 was allowed, on 4 independent changes where 8 were needed", "least_change_taken_as_resolved": "1.5 J/m²"}}}, "caution": "Some of these results are doubtful; see the notes after them.", "work_of_adhesion_J_per_m2": 2.78, "work_to_part_J_per_m2": 2.78, "work_to_part_before_sides_relax_J_per_m2": 3.47, "work_to_part_by_PET_MAD_J_per_m2": 2.64, "given_back_as_sides_relax_J_per_m2": {"film": 0.44, "ceramic": 0.25}, "contact_angle_degrees": 18, "metal_surface_energy_J_per_m2": 1.43, "ceramic_surface_energy_mean_of_both_faces_J_per_m2": 2.0, "first_layer_above_highest_ceramic_atom_angstrom": 1.87, "first_layer_to_nearest_ceramic_atom": {"Sc–Zr": {"least_angstrom": 2.89, "mean_angstrom": 3.09, "film_atoms": 12, "film_atoms_near_the_least": 11, "near_means_within_angstrom": 0.35}, "Sc–C": {"least_angstrom": 2.25, "mean_angstrom": 2.33, "film_atoms": 12, "film_atoms_near_the_least": 11, "near_means_within_angstrom": 0.35}}, "in_the_top_angstrom_of_a_cell_of_the_bare_face": "1 C and 1 Zr", "area_angstrom2": 121.6, "film_principal_strains": [0.0606, 0.002], "angle_as_laid_between_film_shortest_in_plane_bond_and_face_shortest_repeat_degrees": 14.0, "k_mesh": [3, 2, 1], "structure_relaxed_by_PET_MAD": {"cell_angstrom": [[3.326, 9.977, 0.0], [-9.977, 6.651, 0.0], [0.0, 0.0, 28.165]], "elements": ["Zr", "Zr", "Zr", "Zr", "Zr", "Zr", "Zr", "Zr", "Zr", "Zr", "Zr", "C", "C", "C", "C", "C", "C", "C", "C", "C", "C", "C", "Zr", "Zr", "Zr", "Zr", "Zr", "Zr", "Zr", "Zr", "Zr", "Zr", "Zr", "C", "C", "C", "C", "C", "C", "C", "C", "C", "C", "C", "Zr", "Zr", "Zr", "Zr", "Zr", "Zr", "Zr", "Zr", "Zr", "Zr", "Zr", "C", "C", "C", "C", "C", "C", "C", "C", "C", "C", "C", "Zr", "Zr", "Zr", "Zr", "Zr", "Zr", "Zr", "Zr", "Zr", "Zr", "Zr", "C", "C", "C", "C", "C", "C", "C", "C", "C", "C", "C", "Sc", "Sc", "Sc", "Sc", "Sc", "Sc", "Sc", "Sc", "Sc", "Sc", "Sc", "Sc", "Sc", "Sc", "Sc", "Sc", "Sc", "Sc", "Sc", "Sc", "Sc", "Sc", "Sc", "Sc", "Sc", "Sc", "Sc", "Sc", "Sc", "Sc", "Sc", "Sc", "Sc", "Sc", "Sc", "Sc", "Sc", "Sc", "Sc", "Sc", "Sc", "Sc", "Sc", "Sc", "Sc", "Sc", "Sc", "Sc"], "positions_angstrom": [[-4.988, 8.314, 5.564], [-4.988, 11.639, 5.564], [-4.988, 14.965, 5.564], [-1.663, 4.988, 5.564], [-1.663, 8.314, 5.564], [-1.663, 11.639, 5.564], [-4.988, 4.988, 5.564], [-8.314, 8.314, 5.564], [1.663, 4.988, 5.564], [1.663, 8.314, 5.564], [-1.663, 1.663, 5.564], [-6.651, 6.65, 5.5], [-6.651, 9.976, 5.5], [-6.651, 13.301, 5.5], [-3.325, 3.324, 5.5], [-3.325, 6.65, 5.5], [-3.325, 9.976, 5.5], [-3.325, 13.301, 5.5], [-6.651, 16.627, 5.5], [0.0, 3.324, 5.5], [0.0, 6.65, 5.5], [0.0, 9.976, 5.5], [-6.651, 6.651, 7.834], [-6.651, 9.977, 7.834], [-6.651, 13.302, 7.834], [-3.326, 3.326, 7.834], [-3.326, 6.651, 7.834], [-3.326, 9.977, 7.834], [-3.326, 13.302, 7.834], [0.0, 0.0, 7.834], [0.0, 3.326, 7.834], [0.0, 6.651, 7.834], [0.0, 9.977, 7.834], [-4.988, 8.314, 7.834], [-4.988, 11.639, 7.834], [-4.988, 14.965, 7.834], [-1.663, 4.988, 7.834], [-1.663, 8.314, 7.834], [-1.663, 11.639, 7.834], [-4.988, 4.988, 7.834], [-8.314, 8.314, 7.834], [1.663, 4.988, 7.834], [1.663, 8.314, 7.834], [-1.663, 1.663, 7.834], [-4.981, 8.325, 10.15], [-4.982, 11.642, 10.111], [-4.99, 14.966, 10.143], [-1.656, 4.984, 10.135], [-1.654, 8.319, 10.148], [-1.673, 11.635, 10.163], [-4.994, 4.982, 10.15], [-8.317, 8.316, 10.156], [1.672, 4.997, 10.156], [1.672, 8.32, 10.158], [-1.665, 1.659, 10.149], [-6.648, 6.652, 10.217], [-6.642, 9.982, 10.227], [-6.628, 13.305, 10.22], [-3.333, 3.311, 10.194], [-3.324, 6.646, 10.183], [-3.339, 9.975, 10.227], [-3.344, 13.293, 10.221], [0.015, 0.001, 10.216], [-0.001, 3.322, 10.194], [0.007, 6.656, 10.19], [0.001, 9.975, 10.209], [-6.601, 6.692, 12.416], [-6.693, 9.972, 12.432], [-6.662, 13.324, 12.443], [-3.329, 3.319, 12.401], [-3.283, 6.599, 12.369], [-3.333, 9.903, 12.465], [-3.318, 13.328, 12.448], [-6.632, 16.685, 12.442], [-0.031, 3.362, 12.4], [0.009, 6.646, 12.404], [0.009, 9.971, 12.433], [-4.975, 8.314, 12.71], [-4.961, 11.63, 13.13], [-4.988, 14.971, 12.884], [-1.662, 4.983, 12.553], [-1.658, 8.3, 12.64], [-1.672, 11.642, 12.697], [-4.99, 4.985, 12.623], [-8.312, 8.336, 12.661], [1.665, 5.0, 12.592], [1.682, 8.31, 12.655], [-1.662, 1.665, 12.668], [-5.03, 13.09, 15.012], [-2.322, 11.34, 14.855], [-1.105, 8.321, 14.84], [-8.288, 12.036, 14.827], [-5.466, 10.18, 15.086], [-4.363, 7.55, 14.857], [-1.684, 5.017, 14.795], [-8.786, 8.825, 14.871], [-7.798, 5.998, 14.943], [-4.962, 4.462, 14.845], [1.096, 11.666, 14.862], [-7.746, 15.244, 14.85], [-7.008, 13.768, 17.502], [-4.726, 11.406, 17.697], [-2.77, 8.92, 17.419], [-0.328, 6.423, 17.425], [-8.026, 10.533, 17.546], [-6.127, 7.897, 17.409], [-3.639, 5.608, 17.488], [-1.345, 3.125, 17.506], [-9.424, 7.047, 17.433], [-3.655, 14.609, 17.549], [-1.337, 12.294, 17.552], [0.601, 9.69, 17.455], [-5.124, 13.314, 20.073], [-2.907, 10.82, 20.073], [-0.69, 8.325, 20.073], [-8.45, 12.482, 20.073], [-6.232, 9.988, 20.073], [-4.015, 7.494, 20.073], [-1.798, 5.0, 20.073], [-9.558, 9.157, 20.073], [-7.341, 6.663, 20.073], [-5.124, 4.168, 20.073], [0.419, 11.651, 20.073], [-7.341, 15.808, 20.073], [-6.972, 13.868, 22.665], [-4.754, 11.374, 22.665], [-2.537, 8.88, 22.665], [-0.32, 6.386, 22.665], [-8.08, 10.542, 22.665], [-5.863, 8.048, 22.665], [-3.646, 5.554, 22.665], [-1.429, 3.06, 22.665], [-9.188, 7.217, 22.665], [-3.646, 14.699, 22.665], [-1.429, 12.205, 22.665], [0.788, 9.711, 22.665]]}, "structure_relaxed_by_DFT": {"cell_angstrom": [[3.326, 9.977, 0.0], [-9.977, 6.651, 0.0], [0.0, 0.0, 28.165]], "elements": ["Zr", "Zr", "Zr", "Zr", "Zr", "Zr", "Zr", "Zr", "Zr", "Zr", "Zr", "C", "C", "C", "C", "C", "C", "C", "C", "C", "C", "C", "Zr", "Zr", "Zr", "Zr", "Zr", "Zr", "Zr", "Zr", "Zr", "Zr", "Zr", "C", "C", "C", "C", "C", "C", "C", "C", "C", "C", "C", "Zr", "Zr", "Zr", "Zr", "Zr", "Zr", "Zr", "Zr", "Zr", "Zr", "Zr", "C", "C", "C", "C", "C", "C", "C", "C", "C", "C", "C", "Zr", "Zr", "Zr", "Zr", "Zr", "Zr", "Zr", "Zr", "Zr", "Zr", "Zr", "C", "C", "C", "C", "C", "C", "C", "C", "C", "C", "C", "Sc", "Sc", "Sc", "Sc", "Sc", "Sc", "Sc", "Sc", "Sc", "Sc", "Sc", "Sc", "Sc", "Sc", "Sc", "Sc", "Sc", "Sc", "Sc", "Sc", "Sc", "Sc", "Sc", "Sc", "Sc", "Sc", "Sc", "Sc", "Sc", "Sc", "Sc", "Sc", "Sc", "Sc", "Sc", "Sc", "Sc", "Sc", "Sc", "Sc", "Sc", "Sc", "Sc", "Sc", "Sc", "Sc", "Sc", "Sc"], "positions_angstrom": [[-4.988, 8.314, 5.564], [-4.988, 11.639, 5.564], [-4.988, 14.965, 5.564], [-1.663, 4.988, 5.564], [-1.663, 8.314, 5.564], [-1.663, 11.639, 5.564], [-4.988, 4.988, 5.564], [-8.314, 8.314, 5.564], [1.663, 4.988, 5.564], [1.663, 8.314, 5.564], [-1.663, 1.663, 5.564], [-6.651, 6.65, 5.5], [-6.651, 9.976, 5.5], [-6.651, 13.301, 5.5], [-3.325, 3.324, 5.5], [-3.325, 6.65, 5.5], [-3.325, 9.976, 5.5], [-3.325, 13.301, 5.5], [-6.651, 16.627, 5.5], [0.0, 3.324, 5.5], [0.0, 6.65, 5.5], [0.0, 9.976, 5.5], [-6.651, 6.651, 7.834], [-6.651, 9.977, 7.834], [-6.651, 13.302, 7.834], [-3.326, 3.326, 7.834], [-3.326, 6.651, 7.834], [-3.326, 9.977, 7.834], [-3.326, 13.302, 7.834], [0.0, 0.0, 7.834], [0.0, 3.326, 7.834], [0.0, 6.651, 7.834], [0.0, 9.977, 7.834], [-4.988, 8.314, 7.834], [-4.988, 11.639, 7.834], [-4.988, 14.965, 7.834], [-1.663, 4.988, 7.834], [-1.663, 8.314, 7.834], [-1.663, 11.639, 7.834], [-4.988, 4.988, 7.834], [-8.314, 8.314, 7.834], [1.663, 4.988, 7.834], [1.663, 8.314, 7.834], [-1.663, 1.663, 7.834], [-4.984, 8.317, 10.152], [-4.988, 11.636, 10.127], [-4.988, 14.967, 10.154], [-1.655, 4.982, 10.137], [-1.65, 8.313, 10.145], [-1.676, 11.629, 10.154], [-4.991, 4.981, 10.147], [-8.323, 8.317, 10.154], [1.666, 4.995, 10.153], [1.669, 8.32, 10.151], [-1.671, 1.659, 10.145], [-6.645, 6.657, 10.212], [-6.644, 9.981, 10.225], [-6.635, 13.301, 10.207], [-3.336, 3.314, 10.194], [-3.323, 6.645, 10.181], [-3.34, 9.976, 10.22], [-3.34, 13.295, 10.213], [0.008, 0.007, 10.205], [-0.003, 3.325, 10.196], [0.007, 6.653, 10.186], [-0.002, 9.977, 10.194], [-6.612, 6.685, 12.429], [-6.696, 9.974, 12.451], [-6.664, 13.329, 12.443], [-3.336, 3.309, 12.412], [-3.273, 6.597, 12.378], [-3.329, 9.904, 12.475], [-3.323, 13.315, 12.448], [-6.658, 16.671, 12.446], [-0.036, 3.35, 12.425], [0.021, 6.648, 12.423], [0.0, 9.965, 12.431], [-4.97, 8.313, 12.701], [-4.978, 11.621, 13.019], [-4.982, 14.96, 12.726], [-1.661, 4.975, 12.558], [-1.656, 8.294, 12.586], [-1.672, 11.635, 12.681], [-4.989, 4.992, 12.629], [-8.324, 8.32, 12.637], [1.656, 4.992, 12.586], [1.674, 8.319, 12.594], [-1.677, 1.663, 12.62], [-5.042, 12.932, 15.008], [-2.247, 11.376, 14.891], [-1.267, 8.333, 14.821], [-8.265, 11.92, 14.835], [-5.387, 10.087, 15.123], [-4.505, 7.458, 14.844], [-1.69, 5.035, 14.805], [-8.652, 8.711, 14.887], [-7.974, 5.769, 14.868], [-4.978, 4.447, 14.874], [1.214, 11.619, 14.855], [-7.938, 15.112, 14.838], [-6.977, 13.753, 17.445], [-4.704, 11.437, 17.669], [-2.859, 8.941, 17.348], [-0.302, 6.464, 17.329], [-8.003, 10.546, 17.527], [-6.229, 7.852, 17.325], [-3.623, 5.644, 17.447], [-1.313, 3.157, 17.453], [-9.547, 7.022, 17.344], [-3.657, 14.604, 17.509], [-1.319, 12.313, 17.559], [0.505, 9.7, 17.378], [-5.104, 13.326, 20.011], [-2.887, 10.832, 20.011], [-0.67, 8.338, 20.011], [-8.429, 12.495, 20.011], [-6.212, 10.001, 20.011], [-3.995, 7.507, 20.011], [-1.778, 5.012, 20.011], [-9.538, 9.169, 20.011], [-7.321, 6.675, 20.011], [-5.104, 4.181, 20.011], [0.439, 11.664, 20.011], [-7.321, 15.82, 20.011], [-6.951, 13.88, 22.603], [-4.734, 11.386, 22.603], [-2.517, 8.892, 22.603], [-0.3, 6.398, 22.603], [-8.06, 10.555, 22.603], [-5.843, 8.061, 22.603], [-3.626, 5.567, 22.603], [-1.409, 3.073, 22.603], [-9.168, 7.23, 22.603], [-3.626, 14.712, 22.603], [-1.409, 12.218, 22.603], [0.808, 9.724, 22.603]]}, "notes_on_the_results": {"warnings": ["The first layer's atoms have moved sideways against one another by 0.7 Å in rms, so that layer has turned or rearranged under the rest of the film, and the results are for that structure. In PET-MAD this placing takes 2.64 J/m² to part, against a median of 2.64 for all 16.", "The ceramic's top, from which the height is taken, is at its highest C, and 0.51 Å above the bare face's. Of the atoms in its outer 1 Å, 7 of 11 C have risen by 0.11 to 0.51 Å. The rest have kept their heights within 0.1 Å.", "To fit the cell, the film's area is enlarged by over 5%. The metal's surface energy is that strained film's. The comparison with measurements used unstrained ones, so it doesn't test this one.", "The work to part, the contact angle and any cap on the work of adhesion are the strained film's too. A thick film or a drop would shed the strain, and its values would need a less strained cell."]}, "run_times": ["search of a film's placings with PET-MAD (136 atoms): 83 s on 16 vCPUs (AMD EPYC).", "r²SCAN+rVV10 relaxation of a slab, 5 runs (48 to 136 atoms): 56 to 1,080 s each on 16 vCPUs (AMD EPYC, Intel Xeon).", "r²SCAN+rVV10 relaxation of a metal's crystal and slab, 4 runs (8 atoms): 19 to 31 s each on 16 vCPUs (AMD EPYC, Intel Xeon)."]}